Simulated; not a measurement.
{"material": "amorphous Si₇₂Zr₂₃P₅ oxide", "nominal_atomic_percent": {"O": 66.94, "P": 1.65, "Si": 23.8, "Zr": 7.6}, "how_its_cells_were_made": "The learned potential PET-MAD-S 1.6 cooled 6 melts of about 101 atoms (starting temperature 3800 to 4500 K) at 85 to 98 K/ps, with its pressure corrected to DFT's, to 45% of their starting temperature, and then to 300 K in a few ps. VASP, in r²SCAN+rVV10 without spin, then relaxed each glass's atoms and volume at 0 K. Springs kept the hot anions from pairing. So fast a quench leaves more disorder than a real glass has, and the composition may really crystallise or unmix.", "cell": "Number 3 of 6. One cell's values scatter about the glass's.", "atoms_in_the_cell": {"O": 69, "P": 2, "Si": 24, "Zr": 8}, "structure": {"method": "A learned potential's quench, last relaxed in r²SCAN+rVV10 by our DFT code.", "cubic_cell_side_angstrom": 11.349, "positions_angstrom": {"O": [[11.11, 9.26, 10.31], [2.71, 4.23, 3.02], [7.51, 3.76, 6.92], [7.38, 3.19, 2.34], [7.98, 1.18, 6.23], [10.91, 10.88, 1.81], [3.77, 3.7, 0.86], [3.18, 11.22, 4.69], [4.05, 1.38, 9.34], [10.13, 3.83, 6.59], [5.32, 10.62, 7.99], [10.64, 10.78, 8.21], [4.49, 10.81, 1.31], [3.77, 8.95, 10.96], [9.3, 1.81, 1.33], [1.45, 2.3, 1.6], [10.41, 3.51, 3.33], [0.64, 7.0, 9.19], [1.75, 0.38, 8.64], [9.34, 5.44, 1.64], [6.03, 11.19, 10.48], [7.09, 6.4, 7.21], [0.93, 1.31, 4.47], [0.93, 9.99, 3.95], [7.72, 9.01, 7.59], [3.33, 7.25, 9.1], [0.02, 1.79, 7.19], [10.87, 0.54, 10.52], [10.04, 8.47, 4.36], [1.22, 4.3, 5.17], [10.04, 6.71, 6.53], [3.78, 1.88, 2.85], [2.16, 4.86, 8.97], [8.24, 10.23, 5.01], [4.83, 6.36, 11.06], [9.0, 2.23, 8.4], [6.16, 2.74, 4.45], [0.88, 7.36, 4.84], [6.65, 9.46, 0.87], [1.96, 6.57, 7.01], [5.6, 4.77, 3.0], [4.19, 0.99, 6.72], [3.17, 6.11, 4.79], [0.76, 7.39, 0.41], [7.64, 8.76, 2.95], [11.14, 3.66, 9.16], [2.73, 6.38, 1.49], [6.82, 0.72, 1.52], [3.02, 8.69, 5.8], [2.53, 0.06, 11.08], [1.83, 2.49, 10.21], [10.04, 5.87, 4.23], [7.81, 7.6, 5.23], [7.71, 4.71, 4.32], [2.1, 9.57, 1.51], [0.44, 5.62, 2.36], [8.71, 10.28, 9.99], [7.64, 7.24, 0.93], [5.83, 8.2, 9.56], [3.65, 3.44, 5.34], [5.52, 7.54, 2.18], [5.9, 0.04, 4.91], [5.63, 8.56, 6.12], [0.99, 4.77, 11.3], [6.38, 1.71, 8.21], [8.21, 1.05, 3.66], [9.78, 6.93, 10.73], [1.13, 10.88, 6.34], [10.01, 8.04, 1.78]], "P": [[6.68, 3.87, 3.57], [6.78, 8.21, 1.77]], "Si": [[9.25, 6.92, 0.94], [7.67, 2.26, 7.42], [8.45, 8.79, 4.36], [7.0, 7.91, 6.67], [0.53, 0.26, 7.62], [7.52, 0.32, 4.94], [2.55, 1.09, 9.84], [10.27, 10.57, 9.79], [10.66, 7.13, 5.12], [2.89, 2.93, 2.0], [5.97, 10.99, 0.69], [2.75, 4.55, 4.61], [2.05, 6.44, 8.59], [1.55, 11.18, 4.79], [4.45, 7.67, 10.2], [2.33, 7.26, 5.61], [10.38, 2.92, 7.94], [10.35, 5.06, 2.85], [1.22, 3.95, 9.91], [1.27, 5.96, 1.03], [7.96, 1.65, 2.18], [4.99, 0.9, 8.13], [3.22, 10.14, 0.54], [11.21, 7.66, 10.42]], "Zr": [[4.45, 5.51, 1.43], [11.27, 2.92, 5.03], [0.33, 9.18, 2.29], [4.44, 10.11, 6.07], [4.39, 1.71, 4.71], [8.43, 5.38, 6.15], [11.16, 1.24, 0.99], [6.91, 9.79, 9.24]]}}, "density": {"method": "The volume that VASP's r²SCAN+rVV10 gave after the learned potential's quench.", "known_error": "It was 4% from the measured density (root mean square) in 45 oxide glasses and dense films.", "g_per_cm3": 2.92}, "thermal_conductivity": {"method": "Calculated by the harmonic theory of Allen and Feldman, in r²SCAN+rVV10 without spin, by our plane-wave PAW DFT code. That relaxed the cell's atoms again at its volume, to 0.003 eV/Å, and found its force constants by perturbation theory, at 500 eV and Γ. They were interpolated to 4×4×4 wavevectors, with the long-ranged forces of the Born charges. A mode's diffusivity sums its couplings to the others by the heat flux, and we gave that sum's delta function a Gaussian's standard deviation of 1.4 meV, which is four spacings of the lower half of the modes. The modes have Bose–Einstein statistics, and the structure is frozen at every temperature. Anharmonicity, the long free paths of sound waves, any electrons' heat and a film's interfaces are left out.", "known_error": "It usually reads low, and it failed its check on films. For about 55 bulk oxide glasses at room temperature, it gave a median 0.8 of the measured value, and 0.65 to 1.1 for eight in ten. About a quarter of those were measured as diffusivities, which we multiplied by our own heat capacities. For 19 oxide and nitride films the median was 0.8 too, but that range was 0.5 to 1.6, and it predicted the changes between one laboratory's films no better than assuming none. In–Zn and In–Ga–Zn oxides read 0.45 to 0.75, and no oxide of Hf or Zr could be checked. Other temperatures are nearly unchecked, and the cold values can be much lower still, as Si₃N₄'s was at 100 K.", "at_300_k_w_per_m_k": 0.794, "along_x_y_and_z_at_300_k_w_per_m_k": [0.778, 0.842, 0.761], "by_temperature_w_per_m_k": {"100 K": 0.439, "150 K": 0.581, "200 K": 0.676, "250 K": 0.743, "300 K": 0.794, "400 K": 0.865, "500 K": 0.91, "600 K": 0.941}}, "dielectric_response": {"method": "Perturbation theory in r²SCAN+rVV10 by our DFT code, on a shifted 2×2×2 mesh, with the ions' part from the harmonic modes at Γ. One soft mode can dominate that part in a cell.", "known_error": "These weren't themselves checked against measurements. In 356 oxide cells both constants were a median 2% above those of a method in VASP, whose static constant erred by about 25% against measured oxides. That one was 1.6 to 1.8 times too high for five of nine films with much La or Zr, and only 0.4 to 0.6 of the four highest measured constants, those of Nb₂O₅, SrTa₂O₆, LaLuO₃ and a bismuth borate.", "electronic_dielectric_constant": 2.62, "static_dielectric_constant": 6.31, "mean_born_charges_e": {"O": -1.82, "P": 3.84, "Si": 3.41, "Zr": 4.48}}, "run_times": ["r²SCAN+rVV10 relaxation, perturbation theory with a field and Allen–Feldman sums in our DFT code (103 atoms): 531 s on 16 vCPUs (AMD EPYC)."]}